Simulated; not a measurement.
{"formula": "SrYCuSe3", "space_group": "Pnma", "property": "electric field gradients and quadrupole couplings", "method": {"name": "r²SCAN", "program": "dft", "known_error": "In our tests on 74 crystals, 83 quadrupole couplings of various elements lay typically 10% from the measured ones, and within 25% four times in five, though small ones can be far off."}, "notes": ["The gradients are for atoms at rest. Vzz is the tensor's principal value of largest size. A coupling is the size of eQVzz/h, for the isotope's tabulated quadrupole moment Q (Stone, IAEA, INDC(NDS)-0833, 2021). A site's number counts its element's sites in the structure's order.", "The remaining notes are on the crystal's structure and ground state.", "r²SCAN puts Cu's and Ag's filled d levels too high, so such a compound's gap is typically 0.6 to 1.1 eV too narrow, and can close."], "caution": "Some of these results are doubtful; see the notes after them.", "structure": {"cell": {"a": 10.65, "b": 4.084, "c": 13.552}, "sites": [["Sr", "4c", 0.2287, 0.25, 0.0009], ["Y", "4c", 0.4839, 0.25, 0.2441], ["Cu", "4c", 0.2626, 0.25, 0.7225], ["Se", "4c", 0.0859, 0.25, 0.6084], ["Se", "4c", 0.2369, 0.25, 0.3283], ["Se", "4c", 0.4487, 0.25, 0.6158]], "relaxed_in": "r²SCAN", "starting_structure": "a calculated one from the Open Quantum Materials Database"}, "values": {"sites": {"Sr": {"Vzz_1e21_V_per_m2": -1.69, "asymmetry": 0.84, "isotope": "87Sr", "quadrupole_coupling_size_MHz": 12.5, "highest_NQR_line_MHz": 1.96}, "Y": {"Vzz_1e21_V_per_m2": -0.89, "asymmetry": 0.85}, "Cu": {"Vzz_1e21_V_per_m2": -1.01, "asymmetry": 0.68, "Vzz_axis": "towards a neighbouring Se", "isotope": "63Cu", "quadrupole_coupling_size_MHz": 5.39, "highest_NQR_line_MHz": 2.9}, "Se1": {"Vzz_1e21_V_per_m2": 8.93, "asymmetry": 0.01}, "Se2": {"Vzz_1e21_V_per_m2": -7.52, "asymmetry": 0.9}, "Se3": {"Vzz_1e21_V_per_m2": 7.96, "asymmetry": 0.03}}}, "ground_state": {"method": "r²SCAN", "program": "dft", "energy_above_hull_meV_per_atom": 0, "magnetic_order": "none"}, "notes_on_the_results": {"notes": ["By Löwdin's projections, Cu's d orbitals hold 9.80 electrons, and dxy + dx²−y² − (dxz + dyz)/2 − dz² is +0.01, with z along the axis of Vzz. These counts move charge from anions to cations, so they compare only between sites with like neighbours, and to about 0.03 electron. A positive imbalance makes Vzz more positive, but uneven p orbitals, which aren't counted, often outweigh it.", "Where the asymmetry is near 1, Vzz's sign and axis say little."]}, "run_times": {"this_property": ["r²SCAN single point with electric field gradients (24 atoms, 72 k-points): 23 s on 16 vCPUs (AMD EPYC).", "r²SCAN single point (24 atoms, 72 k-points): 44 s on 16 vCPUs (Intel Xeon).", "Together these used 18 vCPU-minutes."]}}